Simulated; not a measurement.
{"formula": "GaZrBr7", "space_group": "Pc", "property": "electric field gradients and quadrupole couplings", "method": {"name": "r²SCAN+rVV10", "program": "dft", "known_error": "In our tests on 74 crystals, 83 quadrupole couplings of various elements lay typically 10% from the measured ones, and within 25% four times in five, though small ones can be far off."}, "notes": ["The gradients are for atoms at rest. Vzz is the tensor's principal value of largest size. A coupling is the size of eQVzz/h, for the isotope's tabulated quadrupole moment Q (Stone, IAEA, INDC(NDS)-0833, 2021). A site's number counts its element's sites in the structure's order.", "The remaining notes are on the crystal's structure and ground state.", "The gap of a halide in r²SCAN+rVV10 is typically 25 to 35% too narrow, by our tests."], "caution": "Some of these results are doubtful; see the notes after them.", "structure": {"cell": {"a": 6.729, "b": 6.235, "c": 15.298, "beta": 89.42}, "sites": [["Ga", "2a", 0, -0.1065, 0], ["Zr", "2a", 0.2104, 0.3092, 0.1506], ["Br", "2a", 0.0172, 0.484, 0.5025], ["Br", "2a", 0.0088, 0.466, 0.7512], ["Br", "2a", 0.3234, 0.048, 0.0055], ["Br", "2a", 0.3542, 0.0488, 0.2552], ["Br", "2a", 0.506, 0.4618, 0.6206], ["Br", "2a", 0.8196, -0.0078, 0.8822], ["Br", "2a", 0.8679, 0.0438, 0.131]], "relaxed_in": "r²SCAN+rVV10", "starting_structure": "a calculated one from the Open Quantum Materials Database"}, "values": {"sites": {"Ga": {"Vzz_1e21_V_per_m2": -4.92, "asymmetry": 0.55, "isotope": "69Ga", "quadrupole_coupling_size_MHz": 20.3, "highest_NQR_line_MHz": 10.7}, "Zr": {"Vzz_1e21_V_per_m2": 4.92, "asymmetry": 0.49, "isotope": "91Zr", "quadrupole_coupling_size_MHz": 20.9, "highest_NQR_line_MHz": 6.01}, "Br1": {"Vzz_1e21_V_per_m2": 36.6, "asymmetry": 0.5, "Vzz_axis": "towards a neighbouring Ga", "isotope": "79Br", "quadrupole_coupling_size_MHz": 273, "highest_NQR_line_MHz": 142}, "Br2": {"Vzz_1e21_V_per_m2": 10.5, "asymmetry": 0.16, "Vzz_axis": "towards a neighbouring Zr", "isotope": "79Br", "quadrupole_coupling_size_MHz": 78.1, "highest_NQR_line_MHz": 39.2}, "Br3": {"Vzz_1e21_V_per_m2": 28.9, "asymmetry": 0.92, "Vzz_axis": "towards a neighbouring Ga", "isotope": "79Br", "quadrupole_coupling_size_MHz": 215, "highest_NQR_line_MHz": 122}, "Br4": {"Vzz_1e21_V_per_m2": 11.4, "asymmetry": 0.19, "Vzz_axis": "towards a neighbouring Zr", "isotope": "79Br", "quadrupole_coupling_size_MHz": 84.7, "highest_NQR_line_MHz": 42.6}, "Br5": {"Vzz_1e21_V_per_m2": 11.3, "asymmetry": 0.21, "Vzz_axis": "towards a neighbouring Zr", "isotope": "79Br", "quadrupole_coupling_size_MHz": 84.4, "highest_NQR_line_MHz": 42.5}, "Br6": {"Vzz_1e21_V_per_m2": 46.8, "asymmetry": 0.02, "Vzz_axis": "towards a neighbouring Ga", "isotope": "79Br", "quadrupole_coupling_size_MHz": 349, "highest_NQR_line_MHz": 175}, "Br7": {"Vzz_1e21_V_per_m2": 28.7, "asymmetry": 0.96, "Vzz_axis": "towards a neighbouring Ga", "isotope": "79Br", "quadrupole_coupling_size_MHz": 214, "highest_NQR_line_MHz": 122}}}, "ground_state": {"method": "r²SCAN+rVV10", "program": "dft", "energy_above_hull_meV_per_atom": 29, "magnetic_order": "none"}, "notes_on_the_results": {"notes": ["By Löwdin's projections, Br1's p orbital along the axis of Vzz holds 1.55 electrons, and the two across it 1.87 each on average; Br3's p orbital along the axis of Vzz holds 1.58 electrons, and the two across it 1.84 each on average; Br6's p orbital along the axis of Vzz holds 1.50 electrons, and the two across it 1.90 each on average. These counts move charge from anions to cations, so they compare only between sites with like neighbours, and to about 0.03 electron. In our tests such counts followed large changes of a gradient, but not always those of about 10%.", "Where the asymmetry is near 1, Vzz's sign and axis say little.", "The remaining notes are on the crystal's structure and ground state.", "The crystal's relaxation moved far from the starting structure."]}, "run_times": {"this_property": ["r²SCAN+rVV10 single point with electric field gradients (18 atoms, 60 k-points): 43 s on 16 vCPUs (Intel Xeon).", "r²SCAN+rVV10 single point (18 atoms, 60 k-points): 30 s on 16 vCPUs (Intel Xeon).", "Together these used 19 vCPU-minutes."]}}